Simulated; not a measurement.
{"series": "Responses to fields and strains: AlN with 2n Mg on cation sites and n Ta on cation sites, in a cell of 48 formula units, as a film at +1% strain", "what_changes": "the number n", "about": "These values are gathered from the members' own records, and the series may have further members that aren't given here. A pair of members is compared in the methods that have both. The methods disagree on it if two put it in opposite orders, each by more than any stated margin, and it's otherwise too close to tell if one is within that margin. Signs are counted likewise. A percentage is null where the mean size is within the margin. Agreement between methods doesn't show that they're right.", "quantities": [{"quantity": "the wurtzite phase's static permittivity along c", "methods_and_checks": ["DFT, for one domain at 0 K, from structures that the learned potential PET-MAD proposed. Each functional has its own relaxations. Against measurements, the static permittivity of stress-free cells in r²SCAN+rVV10 had errors of −35 to +15% (9 values) in AlN and its alloys."], "members": [{"member": "n = 0 (Al48N48)", "r²SCAN+rVV10": 9.34, "r²SCAN": 9.35, "PBEsol": 10.02, "LDA": 9.75}, {"member": "n = 4 (Al36Mg8Ta4N48)", "r²SCAN+rVV10": 10.68, "r²SCAN": 10.68, "PBEsol": 11.55, "LDA": 11.32}, {"member": "n = 6 (Al30Mg12Ta6N48)", "r²SCAN+rVV10": 11.67, "r²SCAN": 11.62, "PBEsol": 12.7, "LDA": 12.58}], "agreement": {"margin": 0.05, "all methods": {"on_each_member's_sign": {"agree": 3, "disagree": 0}, "on_each_pair's_order": {"agree": 3, "disagree": 0}}, "r²SCAN against r²SCAN+rVV10": {"on_each_member's_sign": {"agree": 3, "disagree": 0}, "on_each_pair's_order": {"agree": 3, "disagree": 0}, "mean_difference": -0.0133, "mean_absolute_difference_as_percent_of_the_mean_size": 0.2, "mean_absolute_difference_in_changes_between_members_as_percent_of_their_mean_size": 2.6}, "PBEsol against r²SCAN+rVV10": {"on_each_member's_sign": {"agree": 3, "disagree": 0}, "on_each_pair's_order": {"agree": 3, "disagree": 0}, "mean_difference": 0.86, "mean_absolute_difference_as_percent_of_the_mean_size": 8.1, "mean_absolute_difference_in_changes_between_members_as_percent_of_their_mean_size": 15.0}, "LDA against r²SCAN+rVV10": {"on_each_member's_sign": {"agree": 3, "disagree": 0}, "on_each_pair's_order": {"agree": 3, "disagree": 0}, "mean_difference": 0.653, "mean_absolute_difference_as_percent_of_the_mean_size": 6.2, "mean_absolute_difference_in_changes_between_members_as_percent_of_their_mean_size": 21.5}}}, {"quantity": "the wurtzite phase's e33, in C/m²", "methods_and_checks": ["DFT, for one domain at 0 K, from structures that the learned potential PET-MAD proposed. Each functional has its own relaxations. Against measurements, the constants e of stress-free cells in r²SCAN+rVV10 had errors of −13 to +24% (14 values) in AlN and its alloys."], "members": [{"member": "n = 0 (Al48N48)", "r²SCAN+rVV10": 1.69, "r²SCAN": 1.65, "PBEsol": 1.78, "LDA": 1.84}, {"member": "n = 4 (Al36Mg8Ta4N48)", "r²SCAN+rVV10": 2.08, "r²SCAN": 2.01, "PBEsol": 2.18, "LDA": 2.3}, {"member": "n = 6 (Al30Mg12Ta6N48)", "r²SCAN+rVV10": 2.39, "r²SCAN": 2.28, "PBEsol": 2.53, "LDA": 2.71}], "agreement": {"margin": 0.015, "all methods": {"on_each_member's_sign": {"agree": 3, "disagree": 0}, "on_each_pair's_order": {"agree": 3, "disagree": 0}}, "r²SCAN against r²SCAN+rVV10": {"on_each_member's_sign": {"agree": 3, "disagree": 0}, "on_each_pair's_order": {"agree": 3, "disagree": 0}, "mean_difference": -0.0733, "mean_absolute_difference_as_percent_of_the_mean_size": 3.6, "mean_absolute_difference_in_changes_between_members_as_percent_of_their_mean_size": 10.0}, "PBEsol against r²SCAN+rVV10": {"on_each_member's_sign": {"agree": 3, "disagree": 0}, "on_each_pair's_order": {"agree": 3, "disagree": 0}, "mean_difference": 0.11, "mean_absolute_difference_as_percent_of_the_mean_size": 5.4, "mean_absolute_difference_in_changes_between_members_as_percent_of_their_mean_size": 7.1}, "LDA against r²SCAN+rVV10": {"on_each_member's_sign": {"agree": 3, "disagree": 0}, "on_each_pair's_order": {"agree": 3, "disagree": 0}, "mean_difference": 0.23, "mean_absolute_difference_as_percent_of_the_mean_size": 11.2, "mean_absolute_difference_in_changes_between_members_as_percent_of_their_mean_size": 24.3}}}, {"quantity": "the wurtzite phase's d33 with its plane clamped, in pm/V", "methods_and_checks": ["DFT, for one domain at 0 K, from structures that the learned potential PET-MAD proposed. Each functional has its own relaxations. Against measurements, the constants d of stress-free cells in r²SCAN+rVV10 had errors of −22 to +28% (9 values) in AlN and its alloys."], "members": [{"member": "n = 0 (Al48N48)", "r²SCAN+rVV10": 4.78, "r²SCAN": 4.65, "PBEsol": 5.5, "LDA": 5.43}, {"member": "n = 4 (Al36Mg8Ta4N48)", "r²SCAN+rVV10": 8.14, "r²SCAN": 7.8, "PBEsol": 9.46, "LDA": 9.62}, {"member": "n = 6 (Al30Mg12Ta6N48)", "r²SCAN+rVV10": 11.77, "r²SCAN": 11.07, "PBEsol": 14.05, "LDA": 14.77}], "agreement": {"margin": 0.05, "all methods": {"on_each_member's_sign": {"agree": 3, "disagree": 0}, "on_each_pair's_order": {"agree": 3, "disagree": 0}}, "r²SCAN against r²SCAN+rVV10": {"on_each_member's_sign": {"agree": 3, "disagree": 0}, "on_each_pair's_order": {"agree": 3, "disagree": 0}, "mean_difference": -0.39, "mean_absolute_difference_as_percent_of_the_mean_size": 4.7, "mean_absolute_difference_in_changes_between_members_as_percent_of_their_mean_size": 8.2}, "PBEsol against r²SCAN+rVV10": {"on_each_member's_sign": {"agree": 3, "disagree": 0}, "on_each_pair's_order": {"agree": 3, "disagree": 0}, "mean_difference": 1.44, "mean_absolute_difference_as_percent_of_the_mean_size": 17.5, "mean_absolute_difference_in_changes_between_members_as_percent_of_their_mean_size": 22.3}, "LDA against r²SCAN+rVV10": {"on_each_member's_sign": {"agree": 3, "disagree": 0}, "on_each_pair's_order": {"agree": 3, "disagree": 0}, "mean_difference": 1.71, "mean_absolute_difference_as_percent_of_the_mean_size": 20.8, "mean_absolute_difference_in_changes_between_members_as_percent_of_their_mean_size": 33.6}}}, {"quantity": "the wurtzite phase's thickness coupling kt², in %", "methods_and_checks": ["DFT, for one domain at 0 K, from structures that the learned potential PET-MAD proposed. Each functional has its own relaxations. Against measurements, the coupling of stress-free cells in r²SCAN+rVV10 had errors of −4 to +94% (7 values) in AlN and its alloys."], "members": [{"member": "n = 0 (Al48N48)", "r²SCAN+rVV10": 8.9, "r²SCAN": 8.5, "PBEsol": 10.0, "LDA": 10.4}, {"member": "n = 4 (Al36Mg8Ta4N48)", "r²SCAN+rVV10": 15.2, "r²SCAN": 14.2, "PBEsol": 16.8, "LDA": 18.1}, {"member": "n = 6 (Al30Mg12Ta6N48)", "r²SCAN+rVV10": 21.4, "r²SCAN": 19.7, "PBEsol": 24.0, "LDA": 26.4}], "agreement": {"margin": 0.15, "all methods": {"on_each_member's_sign": {"agree": 3, "disagree": 0}, "on_each_pair's_order": {"agree": 3, "disagree": 0}}, "r²SCAN against r²SCAN+rVV10": {"on_each_member's_sign": {"agree": 3, "disagree": 0}, "on_each_pair's_order": {"agree": 3, "disagree": 0}, "mean_difference": -1.03, "mean_absolute_difference_as_percent_of_the_mean_size": 6.8, "mean_absolute_difference_in_changes_between_members_as_percent_of_their_mean_size": 10.4}, "PBEsol against r²SCAN+rVV10": {"on_each_member's_sign": {"agree": 3, "disagree": 0}, "on_each_pair's_order": {"agree": 3, "disagree": 0}, "mean_difference": 1.77, "mean_absolute_difference_as_percent_of_the_mean_size": 11.6, "mean_absolute_difference_in_changes_between_members_as_percent_of_their_mean_size": 12.0}, "LDA against r²SCAN+rVV10": {"on_each_member's_sign": {"agree": 3, "disagree": 0}, "on_each_pair's_order": {"agree": 3, "disagree": 0}, "mean_difference": 3.13, "mean_absolute_difference_as_percent_of_the_mean_size": 20.7, "mean_absolute_difference_in_changes_between_members_as_percent_of_their_mean_size": 28.0}}}, {"quantity": "the wurtzite phase's C33, in GPa", "methods_and_checks": ["DFT, for one domain at 0 K, from structures that the learned potential PET-MAD proposed. Each functional has its own relaxations. Against measurements, the stiffness of stress-free cells in r²SCAN+rVV10 had errors of −16 to +14% (19 values) in AlN and its alloys."], "members": [{"member": "n = 0 (Al48N48)", "r²SCAN+rVV10": 355.0, "r²SCAN": 355.0, "PBEsol": 325.0, "LDA": 340.0}, {"member": "n = 4 (Al36Mg8Ta4N48)", "r²SCAN+rVV10": 256.0, "r²SCAN": 257.0, "PBEsol": 231.0, "LDA": 239.0}, {"member": "n = 6 (Al30Mg12Ta6N48)", "r²SCAN+rVV10": 203.0, "r²SCAN": 206.0, "PBEsol": 180.0, "LDA": 183.0}], "agreement": {"margin": 1.5, "all methods": {"on_each_member's_sign": {"agree": 3, "disagree": 0}, "on_each_pair's_order": {"agree": 3, "disagree": 0}}, "r²SCAN against r²SCAN+rVV10": {"on_each_member's_sign": {"agree": 3, "disagree": 0}, "on_each_pair's_order": {"agree": 3, "disagree": 0}, "mean_difference": 1.33, "mean_absolute_difference_as_percent_of_the_mean_size": 0.5, "mean_absolute_difference_in_changes_between_members_as_percent_of_their_mean_size": 2.0}, "PBEsol against r²SCAN+rVV10": {"on_each_member's_sign": {"agree": 3, "disagree": 0}, "on_each_pair's_order": {"agree": 3, "disagree": 0}, "mean_difference": -26.0, "mean_absolute_difference_as_percent_of_the_mean_size": 9.6, "mean_absolute_difference_in_changes_between_members_as_percent_of_their_mean_size": 4.6}, "LDA against r²SCAN+rVV10": {"on_each_member's_sign": {"agree": 3, "disagree": 0}, "on_each_pair's_order": {"agree": 3, "disagree": 0}, "mean_difference": -17.3, "mean_absolute_difference_as_percent_of_the_mean_size": 6.4, "mean_absolute_difference_in_changes_between_members_as_percent_of_their_mean_size": 3.3}}}]}